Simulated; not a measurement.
{"film": "amorphous In–Zn oxide (In:Zn = 1:3)", "defect": "an oxygen vacancy", "method": "Plane-wave PAW DFT in VASP 6.6.1, with the potentials In_d, Ga_d_GW, Zn, O and H, at 450 eV, in a periodic amorphous cell of about 72 metal atoms, made self-consistent at the one k-point (¼, ¼, ¼). Each run begins with a rough one in PBEsol, which in a charged cell gives a BRMIX warning, as it starts from neutral atoms. Every run is a single point at a structure that r²SCAN relaxed in our DFT code, in a cell that a learned potential had quenched. A defect's structure is a minimum from a search about one site. It needn't be the lowest there, nor its charge the stable one. The cell has one defect for about 100 O, and a uniform background cancels any charge. Its O are matched to the perfect film's by the least movement, which also names any vacant site, and a distance from the defect is from the nearest of that site and its H. The O K edge is the absorption of X-rays by one O's 1s electron, in the dipole approximation, as the mean of three polarisations. The cell is made self-consistent, without spin, with a whole 1s electron or half of one taken from that O and from the cell, in the meta-GGA r²SCAN or LAK. With that density held, the empty levels are found at four special k-points. A line's energy is its level, plus the cost in total energy of the whole hole in the same functional, plus one constant for each method, which puts crystalline ZnO's highest peak at 537.6 eV, the median of seven published spectra, which span 1.1 eV. Lines are Gaussians, 1 eV wide at half height, and there are no vibrations or excitations of a second electron. Everything is for 528 to 548 eV. The edge is where the cross-section first reaches 0.25 Mb, the mean energy is weighted by it, and a peak is a maximum that stands out by 3% of the highest. An initial-state shift is the depth of r²SCAN's 1s level with no hole, less the mean in the perfect cell. For that, the levels of the half of the atoms that lie furthest from the defect are aligned with the perfect cell's. The O is the hydroxyl's, or at a vacancy the one within 4 Å whose level the vacancy changes most, up or down. It's compared with the O at the same site of the perfect film. A film's spectrum would be the mean over all its O. The initial-state shifts aren't corrected for the charged defect's periodic images or background. In, Ga and Zn count as bonded to O within 2.65, 2.35 and 2.5 Å, and to H within 2.45, 2.2 and 2.25, and H to O within 1.3.", "film's_making": "The film is modelled by 7 cubic, periodic and stoichiometric cells of 153 atoms, with no surface and no hydrogen of their own. A learned potential cooled each from a melt, at 30 K/ps from 1,900 to 700 K, at no pressure. Most compositions were cooled more slowly, but those like this one then tend to crystallise. 3 more of this film's cells were dropped for beginning to crystallise. r²SCAN relaxed the cells to zero pressure, though a cube keeps a shear stress of about 1 GPa, and aged them: it put a vacancy (neutral, and +2) or a proton at each O, or a hydride beside each metal atom, relaxed, undid that and relaxed again, and kept any form that was over 0.04 eV lower with no O–O or metal–metal bond. A wider search can still find lower ones. A sputtered or ALD film isn't made so, and its structure may differ.", "known_errors": "At three sites in r²SCAN with a whole hole, a 3×3×3 mesh in place of the four k-points changed the cross-section by 1% on average, and moved the edge and peaks by at most 0.1 eV, though a faint peak can come or go. No larger cell was tried, and no second code has repeated a spectrum.", "lab_check": "Six measured peaks of crystalline β-Ga₂O₃, In₂O₃ and Mg(OH)₂ were compared with our nearest ones. On the scale that we had fixed beforehand, from the highest peaks of ZnO and MgO, r²SCAN's with a whole hole were 1.0 eV off on average, or 30% of the peaks' spacing, which misses our bar of 15%. That matched different peaks of MgO, so after seeing the spectra we set the scale here on ZnO alone. On it the miss is 0.5 eV (15%) with a whole hole in either functional, which is no fresh test. Half a hole does as well on the oxides, but gives no separate first peak in the hydroxide. The heights weren't checked, and we found no measured spectrum of a film like these or of a defect.", "series": "O K edges: oxygen vacancies in amorphous In–Zn oxide (In:Zn = 1:3)", "cell": {"name": "cell 6, site 146, from a later search", "atoms_with_no_defect": "In18 Zn54 O81", "side_Å": 12.46, "film's_density_g/cm³": 6.03}, "charge": "+2", "metals_about_the_vacant_site_in_the_perfect_film": "In2Zn2", "atoms_within_4_Å_of_the_defect_or_described_below,_by_their_numbers_in_this_cell,_xyz_in_Å": "the vacant site: 0.00 0.00 0.00; O 82: 1.04 0.70 1.54; Zn 70: -0.87 -1.88 0.54; O 127: 2.00 -0.84 -1.01; Zn 67: 2.19 -0.82 0.88; In 8: 0.97 0.46 -2.27; O 136: -1.10 0.99 -2.30; O 94: -1.02 -1.21 2.25; Zn 19: 1.49 2.37 0.79; In 5: -0.69 0.77 2.76; O 95: -2.44 -1.62 -0.47; O 141: 1.50 2.28 -1.24; Zn 21: 1.13 -2.58 -1.56; O 131: 0.06 -1.55 -2.84; O 122: 0.24 -3.26 0.04; O 113: -3.02 1.53 0.24; In 10: -2.05 -1.05 -2.53; Zn 53: -3.53 -0.33 0.52", "about_this_form": ["The film doesn't go back once this defect is undone, so its changes include a lasting rearrangement."], "O": "atom 127", "is": "the most changed O within 4 Å", "neighbours_(and_how_many_O_each_metal_has)": "Zn at 1.90 Å (4 O), Zn at 2.01 Å (4 O), Zn at 2.02 Å (4 O), In at 2.08 Å (5 O)", "from_the_defect_Å": 2.39, "in_the_perfect_film": "Zn at 1.92 Å (4 O), Zn at 1.95 Å (4 O), Zn at 2.02 Å (4 O), In at 2.15 Å (6 O)", "moved_from_there_Å": 0.35, "initial-state_shift_in_r²SCAN_eV": 0.43, "of_which_the_change_from_the_perfect_film_eV": 0.42, "absorption_in_the_perfect_film": {"cross-section_in_Mb_at_every_0.5_eV_from_528_eV": {"r²SCAN, whole hole": "0.00 0.00 0.00 0.00 0.00 0.01 0.05 0.12 0.23 0.44 0.69 0.84 0.90 0.91 0.90 0.82 0.62 0.59 0.74 0.84 0.86 0.83 0.75 0.69 0.63 0.53 0.44 0.41 0.43 0.42 0.43 0.45 0.44 0.40 0.38 0.37 0.33 0.28 0.26 0.28 0.29", "r²SCAN, half a hole": "0.00 0.00 0.00 0.00 0.02 0.05 0.10 0.17 0.28 0.45 0.64 0.85 0.95 0.92 0.90 0.81 0.70 0.77 0.85 0.91 0.98 1.00 0.96 0.91 0.81 0.66 0.57 0.56 0.54 0.54 0.55 0.54 0.49 0.48 0.48 0.43 0.36 0.30 0.31 0.33 0.32", "LAK, whole hole": "0.00 0.00 0.00 0.00 0.00 0.02 0.06 0.13 0.26 0.49 0.73 0.85 0.86 0.87 0.89 0.78 0.59 0.57 0.74 0.82 0.82 0.79 0.71 0.65 0.59 0.51 0.42 0.39 0.40 0.40 0.41 0.43 0.42 0.39 0.38 0.36 0.32 0.27 0.25 0.27 0.28"}, "peaks_in_eV_(and_Mb)": {"r²SCAN, whole hole": "534.6 (0.91), 538.0 (0.86), 543.6 (0.45)", "r²SCAN, half a hole": "534.0 (0.95), 538.4 (1.01)", "LAK, whole hole": "534.9 (0.90), 537.7 (0.82), 543.6 (0.43)"}, "edge_eV": {"r²SCAN, whole hole": 532.05, "r²SCAN, half a hole": 531.88, "LAK, whole hole": 531.96}, "mean_energy_eV": {"r²SCAN, whole hole": 538.58, "r²SCAN, half a hole": 538.79, "LAK, whole hole": 538.51}}, "absorption_with_the_defect": {"cross-section_in_Mb_at_every_0.5_eV_from_528_eV": {"r²SCAN, whole hole": "0.00 0.00 0.00 0.00 0.00 0.01 0.05 0.13 0.30 0.56 0.80 0.80 0.70 0.72 0.72 0.70 0.70 0.69 0.76 0.88 0.95 0.90 0.76 0.64 0.58 0.54 0.50 0.47 0.44 0.43 0.47 0.47 0.47 0.45 0.40 0.39 0.36 0.31 0.32 0.33 0.31", "r²SCAN, half a hole": "0.00 0.00 0.00 0.00 0.01 0.04 0.10 0.21 0.37 0.61 0.78 0.77 0.77 0.76 0.69 0.69 0.73 0.77 0.88 1.01 1.12 1.05 0.90 0.82 0.77 0.70 0.63 0.57 0.54 0.57 0.59 0.62 0.59 0.52 0.51 0.46 0.39 0.38 0.40 0.38 0.34", "LAK, whole hole": "0.00 0.00 0.00 0.00 0.00 0.02 0.07 0.16 0.34 0.61 0.79 0.74 0.66 0.68 0.70 0.71 0.69 0.69 0.75 0.84 0.89 0.85 0.72 0.61 0.56 0.51 0.48 0.45 0.42 0.41 0.45 0.47 0.46 0.43 0.38 0.38 0.35 0.30 0.31 0.32 0.30"}, "peaks_in_eV_(and_Mb)": {"r²SCAN, whole hole": "533.2 (0.83), 534.7 (0.73), 538.0 (0.95), 543.3 (0.48)", "r²SCAN, half a hole": "533.2 (0.79), 538.1 (1.12), 543.6 (0.62)", "LAK, whole hole": "533.1 (0.80), 538.0 (0.89), 543.3 (0.47)"}, "edge_eV": {"r²SCAN, whole hole": 531.88, "r²SCAN, half a hole": 531.66, "LAK, whole hole": 531.78}, "mean_energy_eV": {"r²SCAN, whole hole": 538.77, "r²SCAN, half a hole": 538.98, "LAK, whole hole": 538.71}}, "change_from_the_perfect_film_eV": {"edge": {"r²SCAN, whole hole": -0.17, "r²SCAN, half a hole": -0.22, "LAK, whole hole": -0.19}, "mean energy": {"r²SCAN, whole hole": 0.19, "r²SCAN, half a hole": 0.19, "LAK, whole hole": 0.2}}, "run_times": ["r²SCAN ground state, with core levels and field gradients, in VASP, 2 runs (152 to 153 atoms): 536 to 542 s each on 16 vCPUs (AMD EPYC, Intel Xeon).", "r²SCAN single point with a core hole, and its absorption at that density, in VASP, 2 runs (152 to 153 atoms): 1,124 to 1,564 s each on 16 vCPUs (AMD EPYC, Intel Xeon).", "r²SCAN single point with half a core hole, and its absorption at that density, in VASP, 2 runs (152 to 153 atoms): 1,635 to 1,705 s each on 16 vCPUs (AMD EPYC, Intel Xeon).", "LAK single point with a core hole, and its absorption at that density, in VASP, 2 runs (152 to 153 atoms): 1,795 to 1,970 s each on 16 vCPUs (AMD EPYC).", "LAK ground state, with core levels and field gradients, in VASP, 2 runs (152 to 153 atoms): 790 to 867 s each on 16 vCPUs (AMD EPYC, Intel Xeon)."]}